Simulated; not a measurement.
{"formula": "CaAg3Zn2", "space_group": "P6_3/mmc", "property": "plasma frequency and Fermi velocity", "method": {"name": "r²SCAN", "program": "The DFT code and BoltzTraP2 26.3.1", "known_error": "In our tests on 28 metals, its plasma frequencies missed the measured ones by 13% in the median and were mostly too high, most of all in the magnets Fe and FeSn, at 1.7 and 2.6 times the measured."}, "notes": ["BoltzTraP2 interpolated the bands from 1232 irreducible k-points. The sums over the Fermi surface are at 300 K, without spin–orbit coupling. The plasma frequency is Drude's, unscreened. All electrons are taken to have one mean free path λ, which isn't calculated. Correlations that make electrons heavier are left out."], "values": {"plasma_frequency_eV": 6.42, "rms_fermi_velocity_1e5_m_per_s": 9.39, "resistivity_times_mean_free_path_1e-16_ohm_m2": 11.8, "lowest_plasma_frequency_eV": 5.71, "highest_plasma_frequency_eV": 6.75, "resistivity_times_mean_free_path_along_best_axis_1e-16_ohm_m2": 10.8, "resistivity_times_mean_free_path_along_worst_axis_1e-16_ohm_m2": 14.4}, "structure": {"cell": {"a": 4.515, "c": 13}, "sites": [["Ca", "2b", 0, 0, 0.25], ["Ag", "2a", 0, 0, 0], ["Ag", "4f", "1/3", "2/3", 0.1174], ["Zn", "4f", "1/3", "2/3", 0.5887]], "relaxed_in": "r²SCAN", "starting_structure": "a calculated one from the Alexandria database"}, "ground_state": {"method": "r²SCAN", "program": "dft", "energy_above_hull_meV_per_atom": 50, "magnetic_order": "none"}, "notes_on_the_results": {"notes": ["The plasma frequency is 6.75 eV in the ab plane and 5.71 along c, with a root mean square of 6.42. On their own k-mesh, these sums have 0.34 states per eV and atom at the Fermi level.", "The resistivity times λ is 10.8 × 10⁻¹⁶ Ω m² in the ab plane and 14.4 along c, with a harmonic mean of 11.8."]}, "run_times": {"this_property": ["r²SCAN single point with band energies (12 atoms, 243 k-points, bands at 42 k-points): 39 s on 4 vCPUs (Intel Xeon).", "r²SCAN single point with band energies, 9 runs (12 atoms, 243 k-points): from 5 s (bands at 81 k-points) to 53 s (bands at 320 k-points) on 16 vCPUs, summing to 4.5 min.", "BoltzTraP2, band interpolation and Boltzmann transport, 5 runs (12 atoms, 8 bands): from 15 s (42 irreducible k-points) to 44 s (1,232 irreducible k-points) on 4 vCPUs (AMD EPYC), summing to 1.9 min.", "Together these used 83 vCPU-minutes."]}}